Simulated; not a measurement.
{"formula": "CoGa2F9", "space_group": "C2/m", "property": "infrared spectrum", "method": {"name": "r²SCAN+U (U = 2.3 eV on Co), from the harmonic vibrations at Γ and the Born charges, with those charges from Berry phases, and with the electronic permittivity in HSE06", "program": "dft", "known_error": "In our tests of r²SCAN on 200 measured infrared and Raman lines of 41 crystals, half of the frequencies were within 1.6% and nine in ten within 7%, soft ones worst, but no intensity was compared with a measurement; none of those tests was on a magnet."}, "notes": ["In our tests HSE06's electronic permittivity was 5% below the measured one in MnO, and 7 to 25% below PBEsol+U's in four oxides.", "By symmetry, the optical modes are 7Ag + 5Bg, seen in Raman spectra alone; and 9Au + 12Bu, seen in infrared spectra alone.", "Only a few kinds of bond are examined in naming a mode's motion, so it may also stretch others.", "The magnetic order has less symmetry than the atoms, and the modes are averaged over its domains, so any splitting that it causes is left out.", "The lines are at their harmonic, transverse frequencies. Stability away from Γ wasn't calculated. Intensities are areas, averaged over directions and for a mole of the formula as it's written. A relative one has the largest as 100, and is null where symmetry forbids the line. Brackets give the direction of the field that is absorbed. Only the main shares of the kinetic energy are given.", "The remaining notes are on the crystal's structure and ground state.", "In our tests on five chlorides and bromides, the gap in r²SCAN with a U was up to 1.5 eV too narrow. We have tested no fluoride, whose gap may be several eV too narrow.", "r²SCAN+U can choose the wrong magnetic order, or give one to a crystal that really has none.", "With a U, an order of the d orbitals can distort a crystal far more than it really does."], "caution": "Some of these results are doubtful; see the notes after them.", "structure": {"cell": {"a": 9.239, "b": 5.349, "c": 6.539, "beta": 90.27}, "sites": [["Co", "2a", 0, 0, 0], ["Ga", "4i", 0.3324, 0, 0.3348], ["F", "2d", 0, 0.5, 0.5], ["F", "4f", 0.25, 0.25, 0.5], ["F", "4i", 0.1554, 0, 0.1797], ["F", "8j", 0.0939, 0.2539, 0.8373]], "relaxed_in": "r²SCAN+U (U = 2.3 eV on Co)", "starting_structure": "a calculated one, made by putting other elements into a structure from the Materials Project or the Crystallography Open Database and relaxing it with the learned potential PET-OMat"}, "values": {"infrared_active_lines": 21, "strongest_line_cm-1": 569, "its_intensity_km_per_mol": 957, "total_intensity_km_per_mol": 4279, "highest_polar_longitudinal_frequency_cm-1": 707, "lines": [{"frequency_cm-1": 54, "symmetry": "Au (∥ b)", "relative_intensity": 0, "raman_active": false, "kinetic_energy": "F 100%"}, {"frequency_cm-1": 59, "symmetry": "Au (∥ b)", "relative_intensity": 0, "raman_active": false, "kinetic_energy": "F 99%"}, {"frequency_cm-1": 63, "symmetry": "Bg", "relative_intensity": null, "raman_active": true, "kinetic_energy": "F 100%"}, {"frequency_cm-1": 73, "symmetry": "Bu (⊥ b)", "relative_intensity": 0, "raman_active": false, "kinetic_energy": "F 99%"}, {"frequency_cm-1": 76, "symmetry": "Ag", "relative_intensity": null, "raman_active": true, "kinetic_energy": "F 98%"}, {"frequency_cm-1": 79, "symmetry": "Bg", "relative_intensity": null, "raman_active": true, "kinetic_energy": "F 99%"}, {"frequency_cm-1": 165, "symmetry": "Au (∥ b)", "relative_intensity": 0, "raman_active": false, "kinetic_energy": "F 100%"}, {"frequency_cm-1": 173, "symmetry": "Au (∥ b)", "relative_intensity": 0, "raman_active": false, "kinetic_energy": "F 100%"}, {"frequency_cm-1": 174, "symmetry": "Bu (⊥ b)", "relative_intensity": 0, "raman_active": false, "kinetic_energy": "F 100%"}, {"frequency_cm-1": 197, "symmetry": "Bu (⊥ b)", "relative_intensity": 60, "raman_active": false, "kinetic_energy": "F 62%, Ga 35%"}, {"frequency_cm-1": 214, "symmetry": "Au (∥ b)", "relative_intensity": 46, "raman_active": false, "kinetic_energy": "F 66%, Ga 23%"}, {"frequency_cm-1": 215, "symmetry": "Bu (⊥ b)", "relative_intensity": 47, "raman_active": false, "kinetic_energy": "F 65%, Ga 25%"}, {"frequency_cm-1": 235, "symmetry": "Bg", "relative_intensity": null, "raman_active": true, "kinetic_energy": "F 91%"}, {"frequency_cm-1": 238, "symmetry": "Ag", "relative_intensity": null, "raman_active": true, "kinetic_energy": "F 83%, Ga 17%"}, {"frequency_cm-1": 245, "symmetry": "Ag", "relative_intensity": null, "raman_active": true, "kinetic_energy": "F 93%"}, {"frequency_cm-1": 255, "symmetry": "Bu (⊥ b)", "relative_intensity": 1, "raman_active": false, "kinetic_energy": "F 85%"}, {"frequency_cm-1": 261, "symmetry": "Au (∥ b)", "relative_intensity": 0, "raman_active": false, "kinetic_energy": "F 96%"}, {"frequency_cm-1": 264, "symmetry": "Bu (⊥ b)", "relative_intensity": 0, "raman_active": false, "kinetic_energy": "F 86%"}, {"frequency_cm-1": 289, "symmetry": "Ag", "relative_intensity": null, "raman_active": true, "kinetic_energy": "Ga 93%"}, {"frequency_cm-1": 294, "symmetry": "Bg", "relative_intensity": null, "raman_active": true, "kinetic_energy": "Ga 81%, F 19%"}, {"frequency_cm-1": 304, "symmetry": "Bu (⊥ b)", "relative_intensity": 0, "raman_active": false, "kinetic_energy": "Co 48%, F 34%, Ga 18%"}, {"frequency_cm-1": 307, "symmetry": "Au (∥ b)", "relative_intensity": 0, "raman_active": false, "kinetic_energy": "Co 62%, Ga 26%"}, {"frequency_cm-1": 314, "symmetry": "Ag", "relative_intensity": null, "raman_active": true, "kinetic_energy": "Ga 71%, F 29%"}, {"frequency_cm-1": 327, "symmetry": "Bu (⊥ b)", "relative_intensity": 2, "raman_active": false, "kinetic_energy": "Co 54%, F 25%, Ga 21%"}, {"frequency_cm-1": 458, "symmetry": "Au (∥ b)", "relative_intensity": 6, "raman_active": false, "kinetic_energy": "F 94%", "motion": "stretches Ga–F"}, {"frequency_cm-1": 477, "symmetry": "Bu (⊥ b)", "relative_intensity": 4, "raman_active": false, "kinetic_energy": "F 83%", "motion": "stretches Ga–F"}, {"frequency_cm-1": 481, "symmetry": "Ag", "relative_intensity": null, "raman_active": true, "kinetic_energy": "F 96%", "motion": "stretches Ga–F and Co–F"}, {"frequency_cm-1": 511, "symmetry": "Bg", "relative_intensity": null, "raman_active": true, "kinetic_energy": "F 91%", "motion": "stretches Ga–F and Co–F"}, {"frequency_cm-1": 569, "symmetry": "Bu (⊥ b)", "relative_intensity": 100, "raman_active": false, "kinetic_energy": "F 88%", "motion": "stretches Ga–F"}, {"frequency_cm-1": 576, "symmetry": "Bu (⊥ b)", "relative_intensity": 92, "raman_active": false, "kinetic_energy": "F 88%", "motion": "stretches Ga–F"}, {"frequency_cm-1": 579, "symmetry": "Au (∥ b)", "relative_intensity": 88, "raman_active": false, "kinetic_energy": "F 88%", "motion": "stretches Ga–F"}, {"frequency_cm-1": 692, "symmetry": "Ag", "relative_intensity": null, "raman_active": true, "kinetic_energy": "F 95%", "motion": "stretches Ga–F and Co–F"}, {"frequency_cm-1": 703, "symmetry": "Bu (⊥ b)", "relative_intensity": 0, "raman_active": false, "kinetic_energy": "F 94%", "motion": "stretches Ga–F"}]}, "ground_state": {"method": "r²SCAN+U", "program": "dft", "energy_above_hull_meV_per_atom": 37, "magnetic_order": "antiferromagnetic"}, "notes_on_the_results": {"notes": ["The second strongest line, at 576 cm⁻¹, is 92% as strong as the strongest, so a small error could make them change places.", "The Born charges, as means over directions and each element's atoms, are 3.45 for Co, 3.53 for Ga and −1.17 for F. A line's dipole needn't follow from the mean Born charges, since their principal values run from −2.50 to −0.60 for F.", "The remaining notes are on the crystal's structure and ground state.", "The crystal's relaxation began in space group P-3m1 with 12 atoms in the primitive cell, and didn't keep that symmetry."]}, "run_times": {"this_property": ["r²SCAN+U finite-difference Γ-point phonons with their ground state (24 atoms, 48 k-points, spin-polarised): 13 min on 16 vCPUs (AMD EPYC).", "r²SCAN+U single point with Berry-phase polarisation, 37 runs (24 atoms, 120 k-points, spin-polarised): 27 s to 3.0 min each on 16 vCPUs, summing to 65 min.", "HSE06 single point (24 atoms, 18 k-points, spin-polarised): 17 min on 16 vCPUs (Intel Xeon).", "HSE06 DFPT permittivity and Born charges with their ground state (24 atoms, 18 k-points, further k-points of its own for the field's response, spin-polarised): 7.7 min on 32 vCPUs (Intel Xeon).", "Together these used 30 vCPU-hours."]}}